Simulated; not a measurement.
{"material": "amorphous Hf₆₃Al₁₉Zr₁₈ oxide", "family": "amorphous high-κ oxides", "design": {"base": "Hf", "second": "Zr", "second_percent": 18, "third": "Al", "third_percent": 19, "fourth": null, "fourth_percent": 0, "nitrogen": 0}, "nominal_atomic_percent": {"Al": 6.54, "Hf": 21.69, "O": 65.58, "Zr": 6.2}, "method": "One cell of this glass, which learned potentials quenched from the melt and DFT then relaxed. One cell's values scatter about the glass's. Springs kept the hot anions from pairing. So fast a quench leaves more disorder than a real glass has, and the composition may really crystallise or unmix. VASP then calculated the cells in r²SCAN+rVV10 at one k-point, without spin. A cell counts as relaxed if no force is over 0.15 eV/Å. A learned potential proposes how the ions follow a strain or a field, and directions in which it slides are pinned. That can leave one cell's modulus a fifth too high. The moduli are Voigt's averages, an upper bound. Neighbours are counted within 1.32 times the cation's usual distance to its three nearest anions, and their means are over the cations. The mean bond length averages each kind of bond's median. The formation energy is from the elements' crystals and molecules, whose runs had their own cutoff and k-meshes, with no correction. The electrons' responses are plain r²SCAN's. The spectrum is of independent electrons on a finer mesh, with the empty bands raised by HSE06's shift. Tauc's line is fitted where α is 30,000 to 200,000 per cm, and no gap is given where it ends well below the cells' lowest transitions. The index is at 633 nm, from ε∞ in a finite field, with that spectrum's dispersion.", "check_against_measurements": {"summary": "Against measurements on dense films and bulk glasses of oxides and oxynitrides, this method's mean error, and its root-mean-square error in a change, were: density 1% low and 5% (45 cases); Young's modulus 18% low and 21% (29 cases); index 1% high and 3% (34 cases); dielectric constant κ 3% low and 37% (76 cases); Tauc gap 13% low and 23% (31 cases, and 1 with no value). Over amorphous materials of all sorts, they were 1% high and 2% for 50 bond lengths, and 1% high and 13% for 53 coordination numbers. No formation energy or thermal conductivity was compared.", "properties": {"density": {"bar": "met", "least_change_taken_as_resolved": "12%"}, "Young's modulus": {"bar": "missed, with an error in a change of 21% (23% among films), against a bar of 11% and 64% for predicting no change", "least_change_taken_as_resolved": "26%"}, "refractive index": {"bar": "missed, with an error in a change of 4.1% among films, against a bar of 3.5% and 19% for predicting no change", "least_change_taken_as_resolved": "7%"}, "dielectric constant κ": {"bar": "missed, with an error in a change of 37% (45% among films), against a bar of 15% and 90% for predicting no change", "least_change_taken_as_resolved": "57%"}, "Tauc gap": {"bar": "missed, with an error in a change of 23%, against a bar of 9% and 39% for predicting no change", "least_change_taken_as_resolved": "26%"}, "mean bond length": {"bar": "missed, with an error in a change of 2.7% among films, against a bar of 2% and 22% for predicting no change", "least_change_taken_as_resolved": "4%"}, "mean coordination number": {"bar": "missed, with an error in a change of 13% (15% among films), against a bar of 10% and 69% for predicting no change", "least_change_taken_as_resolved": "17%"}}}, "atoms_in_the_cell": {"Al": 6, "Hf": 22, "O": 65, "Zr": 6}, "density_g_per_cm3": 7.948, "youngs_modulus_gpa": 144.897, "mean_coordination": 6.265, "mean_bond_length_angstrom": 2.085, "formation_energy_ev_per_atom": -3.632, "static_dielectric_constant": 18.416, "refractive_index": 2.068, "tauc_gap_ev": 5.279, "bulk_modulus_gpa": 149.68, "shear_modulus_gpa": 54.12, "electronic_dielectric_constant": 4.152, "hse06_gap_between_levels_at_gamma_ev": 5.223, "failures": [], "structure_from_the_learned_potential": {"cubic_cell_side_angstrom": 10.607, "positions_angstrom": {"Al": [[3.128, 9.655, 1.246], [4.93, 6.624, 7.012], [3.0, 0.182, 7.661], [1.352, 5.704, 3.935], [9.933, 9.32, 7.492], [6.643, 9.303, 6.963]], "Hf": [[5.804, 1.358, 1.581], [6.915, 7.027, 4.394], [8.096, 4.22, 8.546], [3.152, 4.966, 8.778], [5.533, 2.127, 8.52], [0.174, 2.427, 8.268], [6.391, 8.764, 1.606], [5.651, 4.038, 5.851], [4.64, 8.686, 9.338], [0.447, 10.404, 10.159], [1.1, 7.202, 10.132], [3.745, 6.775, 1.503], [0.553, 2.124, 4.2], [4.206, 1.42, 4.808], [9.687, 7.183, 1.765], [7.83, 0.15, 9.386], [2.672, 2.112, 10.271], [8.342, 3.575, 3.612], [7.754, 7.268, 9.295], [10.537, 8.823, 4.565], [6.808, 5.074, 1.488], [3.972, 8.893, 4.468]], "O": [[3.068, 8.597, 2.619], [9.726, 4.478, 4.662], [2.002, 3.548, 1.0], [5.962, 10.255, 8.413], [7.703, 1.983, 8.169], [2.145, 0.305, 0.614], [6.888, 5.087, 3.641], [4.689, 3.335, 4.163], [3.136, 9.1, 8.036], [2.791, 5.888, 10.591], [0.524, 8.857, 8.805], [9.662, 0.428, 8.417], [10.012, 2.456, 2.362], [9.488, 3.574, 9.833], [9.687, 3.945, 7.304], [0.484, 5.864, 0.967], [5.368, 7.412, 0.329], [3.823, 7.386, 5.833], [1.291, 5.882, 5.693], [7.16, 10.561, 2.231], [3.893, 6.877, 8.466], [4.866, 2.221, 6.593], [0.555, 1.927, 10.319], [6.488, 1.447, 10.336], [8.92, 4.855, 1.914], [4.812, 0.084, 3.522], [9.216, 0.227, 0.39], [0.335, 0.126, 3.572], [8.78, 1.552, 4.126], [4.811, 4.99, 1.653], [7.24, 5.397, 10.103], [1.338, 6.211, 8.354], [7.031, 0.218, 6.138], [10.594, 7.876, 6.55], [1.517, 0.785, 8.351], [3.531, 10.571, 5.971], [0.394, 8.71, 0.862], [7.57, 7.067, 2.001], [6.032, 8.603, 5.407], [4.851, 9.989, 0.798], [7.415, 3.118, 5.465], [1.899, 8.752, 5.085], [3.908, 0.968, 8.973], [4.258, 3.42, 9.555], [1.308, 3.982, 3.506], [7.304, 8.997, 10.408], [2.917, 5.811, 3.106], [1.817, 3.443, 8.675], [6.237, 3.997, 7.884], [9.184, 8.938, 2.912], [0.305, 7.023, 3.4], [6.033, 7.779, 7.984], [2.522, 1.88, 3.902], [9.457, 7.151, 10.24], [9.654, 10.101, 5.901], [8.77, 7.149, 5.003], [0.173, 1.969, 6.142], [2.926, 8.346, 0.037], [4.056, 4.961, 6.922], [8.238, 8.98, 7.984], [8.466, 6.101, 7.795], [6.924, 3.0, 2.019], [6.22, 5.99, 5.952], [5.342, 7.754, 3.101], [4.011, 2.144, 1.421]], "Zr": [[10.56, 3.812, 0.915], [8.509, 1.367, 6.17], [3.23, 3.732, 2.654], [9.886, 5.791, 6.212], [9.218, 0.313, 2.454], [2.064, 7.56, 6.889]]}}, "structure_relaxed_by_dft": {"cubic_cell_side_angstrom": 10.584, "positions_angstrom": {"Al": [[3.123, 9.646, 1.251], [4.92, 6.591, 7.008], [2.974, 0.168, 7.637], [1.377, 5.726, 3.879], [9.904, 9.28, 7.461], [6.638, 9.264, 6.976]], "Hf": [[5.778, 1.35, 1.588], [6.896, 7.0, 4.381], [8.086, 4.214, 8.543], [3.147, 4.941, 8.766], [5.528, 2.131, 8.484], [0.165, 2.427, 8.269], [6.389, 8.756, 1.601], [5.631, 4.037, 5.807], [4.602, 8.67, 9.314], [0.441, 10.378, 10.139], [1.084, 7.182, 10.105], [3.742, 6.78, 1.49], [0.478, 2.254, 4.22], [4.14, 1.45, 4.796], [9.654, 7.165, 1.776], [7.814, 0.149, 9.382], [2.67, 2.081, 10.223], [8.28, 3.551, 3.609], [7.737, 7.245, 9.28], [10.564, 8.863, 4.529], [6.794, 5.07, 1.485], [3.99, 8.89, 4.459]], "O": [[3.068, 8.58, 2.612], [9.796, 4.253, 4.674], [2.035, 3.571, 0.919], [5.95, 10.187, 8.442], [7.706, 2.005, 8.209], [2.138, 0.301, 0.609], [6.839, 5.056, 3.653], [4.704, 3.314, 4.104], [3.099, 9.067, 8.006], [2.782, 5.889, 10.557], [0.498, 8.825, 8.783], [9.63, 0.414, 8.378], [9.95, 2.442, 2.355], [9.509, 3.629, 9.83], [9.649, 3.912, 7.281], [0.505, 5.872, 0.993], [5.369, 7.405, 0.313], [3.848, 7.384, 5.822], [1.309, 5.835, 5.641], [7.14, 10.547, 2.244], [3.88, 6.855, 8.454], [4.831, 2.234, 6.561], [0.542, 1.924, 10.309], [6.448, 1.428, 10.316], [8.905, 4.873, 1.952], [4.772, 0.12, 3.498], [9.188, 0.238, 0.389], [0.322, 0.18, 3.597], [8.731, 1.547, 4.137], [4.802, 4.985, 1.631], [7.221, 5.377, 10.087], [1.327, 6.186, 8.318], [7.003, 0.243, 6.226], [10.577, 7.855, 6.497], [1.514, 0.771, 8.384], [3.539, 10.54, 5.958], [0.386, 8.699, 0.861], [7.541, 7.049, 2.022], [6.066, 8.602, 5.396], [4.845, 9.968, 0.8], [7.401, 3.121, 5.482], [1.931, 8.743, 5.067], [3.909, 0.948, 8.926], [4.266, 3.401, 9.529], [1.258, 4.043, 3.319], [7.345, 8.968, 10.418], [2.96, 5.816, 3.111], [1.827, 3.414, 8.625], [6.225, 3.996, 7.853], [9.164, 8.922, 2.924], [0.322, 7.042, 3.397], [6.019, 7.745, 7.974], [2.453, 1.989, 3.956], [9.438, 7.113, 10.241], [9.611, 10.064, 5.88], [8.756, 6.968, 4.967], [0.167, 1.935, 6.166], [2.908, 8.343, 0.038], [4.037, 4.947, 6.904], [8.224, 8.934, 7.972], [8.478, 6.09, 7.781], [6.914, 3.001, 1.993], [6.203, 5.98, 5.945], [5.334, 7.757, 3.096], [3.982, 2.119, 1.409]], "Zr": [[10.575, 3.815, 0.955], [8.501, 1.372, 6.187], [3.229, 3.737, 2.6], [9.887, 5.728, 6.186], [9.19, 0.335, 2.461], [2.065, 7.521, 6.851]]}}, "run_times": ["melt and quench on the learned potential PET-MAD-S 1.6 (with VASP's single points, to correct its pressure), 6 runs (96 to 101 atoms): 7,478 to 9,270 s each on 4 vCPUs (AMD EPYC).", "r²SCAN+rVV10 relaxation in VASP, 6 runs (96 to 101 atoms): 342 to 1,353 s each on 16 vCPUs (AMD EPYC).", "r²SCAN response to a field in VASP, 4 runs (96 to 101 atoms): 1,187 to 2,734 s each on 16 vCPUs (AMD EPYC, Intel Xeon).", "r²SCAN+rVV10 force constants in VASP, 4 runs (96 to 101 atoms): 494 to 1,132 s each on 16 vCPUs (AMD EPYC).", "r²SCAN+rVV10 elastic constants in VASP, with no result: 1,095 s on 16 vCPUs (Intel Xeon).", "HSE06 levels in VASP, 4 runs (96 to 101 atoms): 276 to 328 s each on 16 vCPUs (AMD EPYC).", "r²SCAN optical spectrum in VASP, 4 runs (96 to 101 atoms): 586 to 698 s each on 16 vCPUs (AMD EPYC, Intel Xeon).", "r²SCAN+rVV10 elastic constants in VASP, 5 runs (96 to 101 atoms): 775 to 1,505 s each on 16 vCPUs (AMD EPYC, Intel Xeon)."]}